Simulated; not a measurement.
{"formula": "Tl2HgReCl8", "space_group": "P-1", "property": "effective masses", "method": {"name": "r²SCAN+rVV10 without spin–orbit coupling or phonons, as the bare bands' conductivity masses, averaged over each edge's carriers at 300 K", "program": "The DFT code and BoltzTraP2 26.3.1"}, "notes": ["A carrier's mass is the harmonic mean over directions.", "The distance to the next band is the least at one k-point, among the states within 0.1 eV of the edge.", "Spin–orbit coupling on its heavy atoms can change the masses markedly.", "The moments are held in their order, which a real crystal may have lost at 300 K. Another order, even of nearly the same energy, can halve or double a heavy mass.", "Values are capped at 50 mₑ. A heavier mass is only rough, and the interpolation's noise can make it far too light.", "The remaining notes are on the crystal's structure and ground state.", "Without a U, the gap in r²SCAN+rVV10 of a compound with moments on an open d shell can be several times too narrow.", "With spin–orbit coupling a gap in r²SCAN+rVV10 is usually too narrow, so it needn't be nearer the real one than the gap without.", "The magnetic orders were compared without spin–orbit coupling, which is strong on Re, and can change which is lowest.", "r²SCAN+rVV10 can choose the wrong magnetic order, or give one to a crystal that really has none."], "caution": "Some of these results are doubtful; see the notes after them.", "structure": {"cell": {"a": 6.607, "b": 6.848, "c": 8.934, "alpha": 74.37, "beta": 71.22, "gamma": 64.26}, "sites": [["Tl", "2i", 0.3782, 0.3944, 0.3137], ["Hg", "1a", 0, 0, 0], ["Re", "1b", 0, 0, 0.5], ["Cl", "2i", 0.148, 0.6285, 0.6147], ["Cl", "2i", 0.1849, 0.6284, 0.9999], ["Cl", "2i", 0.2089, 0.0831, 0.6279], ["Cl", "2i", 0.3105, 0.9326, 0.2697]], "relaxed_in": "r²SCAN+rVV10", "starting_structure": "a calculated one from the Alexandria database"}, "values": {"electron_mass_mₑ": 16, "electron_masses_by_direction_mₑ": {"at 19° from [01−1]": 9.1, "at 26° from [10−1]": 16, "at 13° from [111]": "over 50"}, "electron_density_of_states_mass_mₑ": 7.5, "effective_density_of_conduction_states_at_300_K_per_cm3": 5.1e+20, "distance_to_the_next_conduction_band_of_its_spin_eV": 0.01, "hole_mass_mₑ": 3.7, "hole_masses_by_direction_mₑ": {"along [1−10]": 1.3, "at 8° from [11−1]": "over 50", "at 8° from [111]": "over 50"}, "hole_density_of_states_mass_mₑ": 6.1, "effective_density_of_valence_states_at_300_K_per_cm3": 3.8e+20, "distance_to_the_next_valence_band_of_its_spin_eV": 0.06}, "ground_state": {"method": "r²SCAN+rVV10", "program": "dft", "energy_above_hull_meV_per_atom": 41, "magnetic_order": "antiferromagnetic"}, "notes_on_the_results": {"notes": ["Electrons: 9.11 mₑ at 19° from [01−1], 16.5 at 26° from [10−1] and 67 at 13° from [111], with a harmonic mean of 16.2. Their density-of-states mass, with all bands and valleys, is 7.49 mₑ. At the edge's own wavevector, the next band of its spin lies 0.08 eV higher. Among the states within 0.1 eV of the edge, that vertical distance falls to about 0.01 eV.", "Holes: 1.26 mₑ along [1−10], 110 at 8° from [11−1] and 160 at 8° from [111], with a harmonic mean of 3.71. Their density-of-states mass, with all bands and valleys, is 6.12 mₑ. At the edge's own wavevector, the next band of its spin lies 0.19 eV lower. Among the states within 0.1 eV of the edge, that vertical distance falls to about 0.06 eV.", "The magnetic cell is twice as large as the crystal's primitive cell. That folds the bands, so the next band can be the same one, brought from another wavevector."], "on_the_method": {"known_error": "We have no test on magnets or on bands as narrow as its electrons' and holes', whose masses depend strongly on the functional, and whose real carriers often hop as small polarons."}}, "run_times": {"this_property": ["r²SCAN+rVV10 single point with band energies, 4 runs (24 atoms, 72 k-points, spin-polarised): from 32 s (bands at 50 k-points) to 3.8 min (bands at 320 k-points) on 16 vCPUs, summing to 8.9 min.", "BoltzTraP2, band interpolation and Boltzmann transport (24 atoms, 12 bands, 287 irreducible k-points): 3 s on 4 vCPUs (AMD EPYC).", "Together these used 2.4 vCPU-hours."]}}